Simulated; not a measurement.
{"what": "The passage of one K atom through monolayer 1H-WS₂ with no defect.", "series": ["Metals through monolayer 1H-WS₂ with no defect (the metal changes)", "K through openings in monolayer 1H-WS₂ (the opening changes)", "K through sheets with no defect (the sheet changes)"], "method": "Plane-wave PAW DFT in our DFT code, with a smooth cutoff about 330 eV, Gaussian smearing of 0.01 eV, a dipole correction and a search for lower electronic states at each minimum and top. Structures, and every value that names no other method, are from r²SCAN+rVV10 on Γ alone, at its own lattice constant. The values of HSE06+rVV10, rev-vdW-DF2, RPBE are single points at those structures, and not their own minima or saddles. HSE06's rVV10 has our DFT code's own fitted damping. RPBE has no dispersion. Each value under energies includes the change that r²SCAN+rVV10 gave on a Γ-centred 3×3 k-mesh. The periodic cell is neutral, with one guest, and the sheet free-standing, with no substrate, metal film or field. Energies are static, with no zero-point or thermal terms, and with collinear spin and no spin–orbit coupling.", "search": "The learned potential PET-MAD-S 1.6 proposed the structures: it dropped the atom on up to ten spots of each face (or of one, where they're alike) and put it at 16 random places in the sheet, all within 2.4 Å of the cell's middle, and relaxed 10 ways through, of which 1 had its minima relaxed in DFT. The minima and tops given here were then relaxed in r²SCAN+rVV10, with every atom free and the cell fixed, the tops by a climbing elastic band. The atom was also dropped on any of the usual sites that those lacked in r²SCAN+rVV10 itself. The path is the lowest over all those hops, which may be joined through copies by symmetry. Hops that looked far lower than the highest weren't climbed. No path was tried on which the atom stays behind in place of one of the sheet's, so a lower route may exist. The landings and the path were chosen on the coarser k-mesh. In choosing the deepest minimum, one more within 0.15 eV of the lowest was also compared on the finer one.", "lab_check": "The barriers are unchecked, as we found no measured one for a metal's passage through a known opening. Against related measurements, mostly on supported sheets or bulk crystals, r²SCAN+rVV10 missed two of our marks. Taking a top under the free atom's energy plus 0.3 eV as passable, it gave 4 of 5 reported outcomes (3 of them inferred with DFT's help), but not the only one that was blocked, Au at bilayer silica. For K on graphene it gave a binding 46% (0.46 eV) stronger, and a height just over 7% lower, than those on graphite, against marks of 25% and 7%. It met our marks on 6 bond lengths in graphene's holes (1.2% off on average; 4 are EXAFS fits of N-doped carbon powders) and on adatoms' sites and magnetism (5 of 6 right, but not Co's site).", "known_errors": "The search can miss a lower path or minimum. A second one, with other random starts and twice the effort, moved 5 of 58 random cases' barriers by over 0.1 eV: one down by 0.4 eV (53%), and four up by 8 to 14%. Another learned potential led DFT to a barrier over 0.1 eV lower in 2 of 27 (by 4 to 5%), and to such a deeper minimum in 1 of 28 (by 7% of its binding). Cells about twice as large moved 10 barriers by 0.05 eV on average (1.5% of their mean, but 45% of the smallest), and their binding energies by up to 7%, though the cases that depend most on the k-mesh weren't among them. In 4 cases VASP, on the same structures, differed by up to 0.02 eV in the barrier (at most 8%) and up to 0.13 eV in the binding energy (29% of that one).", "definitions": "A minimum counts if the guest has pulled none of the sheet's atoms from its place, or else only where no other was found. A landing is the lowest such one that an atom dropped from that side relaxed into, which can lie within the sheet, or at which the proposed paths stopped at over 2.1 Å from the middle on that side, if the way from there has the same top. A barrier is the path's top over that landing, so it leaves out the energy to get away again afterwards. The binding energy is the free atom's and the empty sheet's, less that of the deepest minimum that counts, which needn't lie on the path. A height is over the sheet's middle plane, as that lies about the atom. The solid metal is bcc K.", "empty_sheet": {"cell": "W27S54", "unstrained_lattice_constant_A": 3.17, "faces_are_alike": true, "widest_straight_channel_radius_to_the_nuclei_A": 1.83, "cell_moment_muB": {"r²SCAN+rVV10": 0.0, "HSE06+rVV10": 0.0, "rev-vdW-DF2": 0.0, "RPBE": 0.0}, "highest_filled_and_lowest_empty_level_from_the_upper_vacuum_eV": {"r²SCAN+rVV10": [-5.95, -3.98], "HSE06+rVV10": [-6.19, -3.83]}}, "free_atom_moment_muB": {"r²SCAN+rVV10": 1.0, "HSE06+rVV10": 1.0, "rev-vdW-DF2": 1.0, "RPBE": 1.0}, "energies": {"barrier_from_above_eV": {"r²SCAN+rVV10": 11.66, "HSE06+rVV10": 11.51, "rev-vdW-DF2": 11.32, "RPBE": 11.95}, "binding_energy_eV": {"r²SCAN+rVV10": 1.48, "HSE06+rVV10": 1.4, "rev-vdW-DF2": 1.18, "RPBE": 0.75}, "top_over_the_free_atom_eV": {"r²SCAN+rVV10": 10.18, "HSE06+rVV10": 10.1, "rev-vdW-DF2": 10.14, "RPBE": 11.2}, "deepest_minimum_over_the_solid_metal_eV": {"r²SCAN+rVV10": -0.56}, "top_over_the_solid_metal_eV": {"r²SCAN+rVV10": 11.1}}, "agreement": {"barrier_from_above": "The 4 functionals span 0.63 eV (5% of r²SCAN+rVV10's value), and agree on the sign.", "binding_energy": "The 4 functionals span 0.73 eV (49% of r²SCAN+rVV10's value), and agree on the sign.", "top_over_the_free_atom": "The 4 functionals span 1.10 eV (11% of r²SCAN+rVV10's value), and agree on the sign."}, "rates": {"about": "log₁₀ of the passages a second of an atom at the upper landing, by Arrhenius's law with an assumed, and not calculated, attempt frequency of 10¹³ per second. It leaves out getting away on the far side, and the atom's leaving by easier ways.", "at_100_C": {"r²SCAN+rVV10": -144.5, "HSE06+rVV10": -142.5, "rev-vdW-DF2": -139.9, "RPBE": -148.4, "spread_in_decades": 8.5}, "at_400_C": {"r²SCAN+rVV10": -74.3, "HSE06+rVV10": -73.2, "rev-vdW-DF2": -71.8, "RPBE": -76.5, "spread_in_decades": 4.7}}, "landing_from_above": {"height_A": 4.04, "nearest_neighbours_A": {"S": [3.1, 3.1, 3.1]}, "guest_hirshfeld_moment_muB": 0.0, "guest_bader_charge_e": 0.9, "largest_move_of_a_sheet_atom_A": 0.02, "cell_moment_muB": {"r²SCAN+rVV10": 1.0, "HSE06+rVV10": 1.0, "rev-vdW-DF2": 1.0, "RPBE": 1.0}, "about_the_moments": "On the finer k-mesh r²SCAN+rVV10 gives the cell 0.56 μB, so these moments, and the splitting of any levels, come partly from the coarser one.", "highest_filled_and_lowest_empty_level_from_the_upper_vacuum_eV": {"r²SCAN+rVV10": [-2.94, -2.88], "HSE06+rVV10": [-2.98, -2.75]}}, "top_of_the_path": {"height_A": -0.0, "nearest_neighbours_A": {"W": [2.26, 2.9, 2.9, 3.35, 3.35], "S": [2.54, 2.54, 2.95, 2.95, 2.95, 2.95]}, "guest_hirshfeld_moment_muB": 0.05, "guest_bader_charge_e": 0.57, "sheet_bonds_opened": ["S–W from 2.41 to 4.45 Å", "S–W from 2.41 to 4.45 Å"], "sheet_bonds_made": ["S–W from 3.98 to 2.48 Å", "S–W from 3.98 to 2.48 Å"], "largest_move_of_a_sheet_atom_A": 1.62, "cell_moment_muB": {"r²SCAN+rVV10": 1.0, "HSE06+rVV10": 1.0, "rev-vdW-DF2": 1.0, "RPBE": 1.0}, "highest_filled_and_lowest_empty_level_from_the_upper_vacuum_eV": {"r²SCAN+rVV10": [-5.26, -4.96], "HSE06+rVV10": [-5.46, -4.85]}, "energy_of_bending_the_sheet_alone_eV": 9.01}, "path": {"about": "From above to below, in r²SCAN+rVV10, without the finer mesh. Energies count from the landing from above, and the images' include the smearing's entropy.", "steps": [{"minimum_eV": 0.0, "height_A": 4.04, "nearest_neighbours_A": {"S": [3.1, 3.1, 3.1]}}, {"hop": "not climbed, as it looked far lower than the highest"}, {"minimum_eV": 0.03, "height_A": 4.05, "nearest_neighbours_A": {"S": [3.11, 3.11, 3.11]}}, {"hop": "climbed", "top_eV": 11.71, "images_height_A": [4.05, 3.9, 3.1, 1.37, -0.0, -1.59, -3.23, -4.02, -4.05], "images_eV": [0.03, 0.09, 5.83, 10.67, 11.71, 10.34, 5.2, 0.01, 0.03], "images_cell_moment_muB": [1.0, 1.0, 1.0, 1.0, 1.0, 1.0, 1.0, 1.0, 1.0]}, {"minimum_eV": 0.03, "height_A": -4.05, "nearest_neighbours_A": {"S": [3.11, 3.11, 3.11]}}, {"hop": "not climbed, as it looked far lower than the highest"}, {"minimum_eV": 0.0, "height_A": -4.04, "nearest_neighbours_A": {"S": [3.1, 3.1, 3.1]}}]}, "structures": {"about": "Cartesian positions in Å, from r²SCAN+rVV10, of the guest and of 24 of the sheet's atoms about its way.", "cell": [[14.265, 8.236, 0.0], [-14.265, 8.236, 0.0], [0.0, 0.0, 17.0]], "empty": ["W 3.17 1.83 0.00", "S -3.17 3.66 1.56", "S -3.17 3.66 -1.56", "W 0.00 1.83 0.00", "S 1.59 0.92 1.56", "S 1.59 0.92 -1.56", "W -1.58 4.58 0.00", "S 0.00 3.66 1.56", "S 0.00 3.66 -1.56", "W 1.59 4.58 0.00", "W 0.00 -3.66 0.00", "W -1.58 -0.92 0.00", "S 0.00 -1.83 1.56", "S 0.00 -1.83 -1.56", "W 1.59 -0.92 0.00", "S 3.17 -1.83 1.56", "S 3.17 -1.83 -1.56", "S -3.17 -1.83 1.56", "S -3.17 -1.83 -1.56", "S -4.76 0.92 1.56", "S -4.76 0.92 -1.56", "W -3.17 1.83 0.00", "S -1.58 0.92 1.56", "S -1.58 0.92 -1.56"], "landing_from_above": ["K 0.00 1.83 4.04", "W 3.18 1.84 0.00", "S -3.18 3.66 1.56", "S -3.18 3.66 -1.56", "W 0.00 1.83 0.00", "S 1.60 0.91 1.55", "S 1.59 0.91 -1.55", "W -1.60 4.58 0.00", "S 0.00 3.68 1.55", "S 0.00 3.66 -1.55", "W 1.60 4.58 0.00", "W 0.00 -3.67 0.00", "W -1.58 -0.93 0.00", "S 0.00 -1.84 1.56", "S 0.00 -1.84 -1.56", "W 1.58 -0.93 0.00", "S 3.17 -1.84 1.56", "S 3.17 -1.83 -1.56", "S -3.17 -1.84 1.56", "S -3.17 -1.83 -1.56", "S -4.76 0.92 1.56", "S -4.76 0.92 -1.56", "W -3.18 1.84 0.00", "S -1.60 0.90 1.55", "S -1.59 0.91 -1.55"], "top_of_the_path": ["K -0.55 1.51 0.00", "W 3.61 1.58 0.00", "S -3.13 3.57 1.52", "S -3.13 3.57 -1.52", "W 1.40 2.64 0.00", "S 1.85 0.84 1.57", "S 1.85 0.84 -1.57", "W -1.59 4.69 0.00", "S 0.07 3.93 1.57", "S 0.07 3.93 -1.57", "W 1.59 5.08 0.00", "W -0.03 -3.60 0.00", "W -1.85 -1.08 0.00", "S -0.06 -1.75 1.52", "S -0.06 -1.75 -1.52", "W 1.68 -0.98 0.00", "S 3.25 -1.87 1.57", "S 3.25 -1.87 -1.57", "S -3.37 -1.98 1.58", "S -3.37 -1.98 -1.58", "S -4.98 0.81 1.58", "S -4.98 0.81 -1.58", "W -3.45 1.68 0.00", "S -2.14 0.59 1.76", "S -2.14 0.59 -1.76"]}, "run_times": ["relaxation with r²SCAN+rVV10 in our DFT code (3 atoms): 5 s on 8 vCPUs (AMD EPYC).", "starting structures, relaxed by the learned potential PET-MAD-S 1.6 (81 atoms): 47 s on 4 vCPUs (AMD EPYC).", "r²SCAN+rVV10 relaxations in our DFT code, with searches for lower electronic states, 9 runs (81 to 82 atoms): 54 to 872 s each on 16 vCPUs (AMD EPYC).", "a search for resting places and paths, by the learned potential PET-MAD-S 1.6 (82 atoms): 1,209 s on 8 vCPUs (AMD EPYC).", "r²SCAN+rVV10 climbing elastic band in our DFT code, with a search for lower electronic states at its top (82 atoms): 2,441 s on 16 vCPUs (Intel Xeon).", "single points in our DFT code, with searches for lower electronic states, by r²SCAN+rVV10, rev-vdW-DF2, RPBE, 5 runs (1 to 82 atoms): 65 to 1,868 s each on 16 vCPUs (AMD EPYC, AMD EPYC 9755).", "HSE06+rVV10 single point in our DFT code, started from r²SCAN+rVV10's, with searches for lower electronic states, 4 runs (1 to 82 atoms): 12 to 85 s each on one H200.", "single points in our DFT code, with searches for lower electronic states, by r²SCAN+rVV10 (81 atoms): 122 s on 16 vCPUs (AMD EPYC).", "r²SCAN+rVV10 relaxation of the solid metal in our DFT code (1 atoms): 13 s on 8 vCPUs (AMD EPYC)."]}